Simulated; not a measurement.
{"step": "Ti(CH3)2(Cp)* → Ti(CH3)(Cp)* + CH3*", "abbreviations": {"Cp": "cyclopentadienyl, C5H5"}, "face": "C54-TiSi₂(131)", "about": "Part of a network of reactions for the thermal atomic layer deposition of TiSi2 on itself. The slab was cut from the crystal at rev-vdW-DF2's lattice (a = 4.805, b = 8.267, c = 8.541 Å), and is 7.5 Å thick, with its lowest 50% of atoms held and Si and Ti outermost. In rev-vdW-DF2 its surface energy is 10% above that of the lowest face that was tried, (111), at chemical potentials midway between those of the film's equilibria with its two neighbouring solids. In rev-vdW-DF2's tests of this slab with Cl, CO and an adatom, a finer k-mesh than the energies' moved an energy of adsorption by up to 0.01 eV (0.8%), a wider cell (where the site was the same) by 0.008 eV (0.5%), and more held layers by 0.01 eV (0.7%), where the percentages are of those energies' mean size. By rev-vdW-DF2's static energies this ending would take up more Si even at the film's Si-poor limit, so a lone fragment here binds to a face that would probably be partly covered. The film is taken to be this form of the crystal, though it may grow in another, or be amorphous.", "method": "Plane-wave PAW DFT in our DFT code. rev-vdW-DF2 made the structures and vibrations, from starts that learned potentials proposed, and r²SCAN+rVV10, optB88-vdW and RPBE are single points on those structures. optB88-vdW is close kin to rev-vdW-DF2, so their agreement shows little, and RPBE has no dispersion, so it binds large fragments too weakly. A star marks what is adsorbed. Each fragment is alone in its cell on a clean face, where a film that grows is crowded and rough. Energies are electronic, with no zero-point energy unless they say so. The slab is Ti24Si48, with its lowest 36 atoms held, in a cell of 1.11 nm² by 25 Å, with a dipole correction. Its k-mesh is 2×2 shifted for structures and 3×3 shifted for energies, which are extrapolated from a Gaussian smearing of 0.2 eV. Each energy had a search for lower electronic states. rev-vdW-DF2's also tested for a magnet, and the other methods have spin only where it found one. Wavenumbers are with the slab held still, so by the reduced mass the stretch of a bond to one of its atoms is too low, by up to about half where that atom is much the lighter. Reactants and products are each at their lowest found, and apart, from runs that aren't among those timed here. Atoms count as bonded within 1.22 times the sum of their covalent radii plus 0.1 Å, and hollows of different stacking aren't told apart.", "search": "The learned potential PET-MAD began 18 scans and 40 guesses with the bonds half made, and refined the lowest, which it also tried at 24 other places. Another learned potential climbed from 32 copies of the lowest tops. DFT tried 1 of the lowest paths, and a lower one may exist. Moves between sites and conformers are taken to be faster than the step. One calculator jumped between all these structures, which is the likely cause of any warning on its trajectory's energy.", "known_errors": ["Against 15 barriers of small molecules on Ru, Rh, Ir and NiAl, derived from measurements (three are those of functionals that match molecular beams, one of them RPBE), the mean absolute error was 0.41 eV (46% of the mean size) in rev-vdW-DF2, 0.50 (55%) in r²SCAN+rVV10, 0.35 (39%) in optB88-vdW and 0.16 (18%) in RPBE. On average rev-vdW-DF2 put the 7 from the gas 0.56 eV (77%) too low, the 5 splittings on the surface 0.29 eV (31%) too low and the 3 recombinations 0.28 eV (22%) too high. In rev-vdW-DF2, 29 differences between them of over 0.2 eV (0.87 on average) were 58% off, and 86% had the right sign. So rev-vdW-DF2 missed our pass mark (0.2 eV and 25%, with differences under 50% off and 85% right in sign). RPBE met it. Trends between faces are barely tested. No measured case had a halogen, a precursor or a large ligand, or was on Mo or a silicide.", "In all 26 whole reactions that were checked against tabulated enthalpies (of metal halides, carbonyls and RuO₄), all four methods put the way from the gaseous precursor to the film too far uphill, by a mean 1.6 to 1.9 eV a molecule (47% to 57% of the mean size). Their spread doesn't show this error, and how it's shared among the steps is unknown.", "A random 162 steps were searched again on PET-MAD alone, about three times as hard and from another seed. In rev-vdW-DF2 its top was over 0.1 eV lower (about 14% of a typical barrier) in 24, and that much higher in 11. Only 10 of the lower ones were converged saddles that lead to the products, and those were at most 0.5 eV lower.", "As a test of the program alone, VASP made r²SCAN+rVV10 single points on the same structures for 1099 steps of smaller fragments without spin. Its barriers differed from our DFT code's by a mean 0.004 eV (0.6% of their mean size), and by at most 0.03."], "outcome": "The top is a saddle that was converged on DFT's forces, with a negative curvature along its mode. DFT relaxations from its two sides gave the structures before and after it. Those could stop at 0.05 eV/Å, so either may be a shelf and no true minimum.", "top_above_the_reactants_eV": {"rev-vdW-DF2": 0.05, "r²SCAN+rVV10": 0.04, "optB88-vdW": 0.05, "RPBE": 0.05, "range": "0.01 eV, of values near zero (0.01 eV without RPBE)"}, "reaction_energy_eV": {"rev-vdW-DF2": -0.47, "r²SCAN+rVV10": -0.5, "optB88-vdW": -0.48, "RPBE": -0.57, "range": "0.10 eV, 20% of their mean size (0.03 eV without RPBE)", "signs": "agree"}, "rates": {"about": "By transition-state theory, at kT/h over the highest in free energy of the top and the two sides, with no tunnelling, diffusion or count of equivalent paths. Where two fragments meet, a constant is per site, and is to be multiplied by both coverages. The adsorbate's atoms vibrate harmonically on a rigid slab, with imaginary modes and those under 50 cm⁻¹ raised to that, which understates the entropy of what is loosely bound.", "°C": [200, 300, 400], "forward": {"rev-vdW-DF2_zero_point_change_to_the_top_eV": -0.03, "rev-vdW-DF2_prefactor_over_the_top_at_300_°C_per_s": "6.0e+12", "log10_rate_constant_per_s": {"rev-vdW-DF2": [12.5, 12.6, 12.6], "r²SCAN+rVV10": [12.6, 12.6, 12.7], "optB88-vdW": [12.5, 12.6, 12.6], "RPBE": [12.5, 12.6, 12.6], "range": [0.1, 0.0, 0.1], "range_without_RPBE": [0.1, 0.0, 0.1]}}, "backward": {"rev-vdW-DF2_zero_point_change_to_the_top_eV": -0.02, "rev-vdW-DF2_prefactor_over_the_top_at_300_°C_per_s": "3.5e+12", "log10_rate_constant_per_s": {"rev-vdW-DF2": [7.2, 8.2, 8.8], "r²SCAN+rVV10": [6.9, 7.9, 8.6], "optB88-vdW": [7.1, 8.0, 8.7], "RPBE": [6.0, 7.2, 8.0], "range": [1.2, 1.0, 0.8], "range_without_RPBE": [0.3, 0.3, 0.2]}}}, "in_rev-vdW-DF2": {"apart": {"Ti(CH3)2(Cp)*": "Ti to 3 Si and 2 Ti; C to 1 Ti (×2); H to 1 Ti (×2); C to 1 Si", "Ti(CH3)(Cp)*": "Ti to 3 Si and 2 Ti; C to 1 Ti (×2); H to 1 Ti (×2)", "CH3*": "C to 1 Si"}, "along_the_path": {"before": {"eV_against_the_top_on_the_structures_mesh": -0.04, "parting_Ti1–C6_Å": 2.58, "bonded": "Ti to 3 Si and 2 Ti; C to 1 Ti (×2); H to 1 Ti (×2); C to 1 Si"}, "top": {"eV_against_the_top_on_the_structures_mesh": 0.0, "parting_Ti1–C6_Å": 2.79, "bonded": "Ti to 3 Si and 2 Ti; C to 1 Ti (×2); H to 1 Ti (×2); C to 1 Si"}, "after": {"eV_against_the_top_on_the_structures_mesh": -0.21, "parting_Ti1–C6_Å": 3.55, "bonded": "Ti to 3 Si and 2 Ti; C to 1 Ti (×2); H to 1 Ti (×3); C to 1 Si and 1 Ti"}}, "at_the_top": {"bonds_to_the_slab_Å": {"Ti1–Si(s)": [2.58, 2.59, 2.83], "Ti1–Ti(s)": [2.93, 3.12], "C2–Ti(s)": [2.24], "H4–Ti(s)": [2.04], "C6–Si(s)": [1.99], "C14–Ti(s)": [2.45], "H15–Ti(s)": [2.08]}, "own_bonds_Å": {"Ti1–C2": 2.34, "Ti1–C10": 2.41, "Ti1–C12": 2.39, "C10–C12": 1.41, "Ti1–C14": 2.32, "C12–C14": 1.44, "Ti1–C16": 2.36, "C14–C16": 1.44, "Ti1–C18": 2.39, "C10–C18": 1.42, "C16–C18": 1.41}, "bader_charge_e": -0.46, "bader_charges_e": {"Ti1": 1.39, "C2": -0.54, "C6": -0.68, "C10": -0.12, "C12": -0.14, "C14": -0.3, "C16": -0.14, "C18": -0.14}, "work_function_eV": {"clean": 4.38, "with_it": 3.68}, "d_band_centre_of_the_bonded_atoms_when_clean_eV": 0.95, "largest_move_of_a_slab_atom_Å": 0.34, "wavenumbers_cm-1": "169i 65 82 98 134 163 170 190 202 217 275 289 290 326 351 402 434 495 585 595 626 676 705 769 791 808 827 842 891 927 977 1037 1044 1080 1114 1200 1221 1228 1319 1335 1352 1363 1390 1404 1414 1423 2630 2708 2816 2889 2954 2989 3001 3118 3122 3130 3146", "structure_Å": "Ti1 0.00 0.00 1.65; C2 2.08 0.88 2.25; H3 1.64 1.41 3.12; H4 2.75 1.70 1.84; H5 2.76 0.12 2.66; C6 -0.77 2.68 1.83; H7 -0.55 3.77 1.88; H8 -1.82 2.52 2.08; H9 -0.14 2.27 2.65; C10 0.25 -0.86 3.88; H11 1.12 -0.62 4.48; C12 0.12 -1.96 3.01; H13 0.88 -2.71 2.80; C14 -1.16 -1.88 2.37; H15 -1.70 -2.76 1.93; C16 -1.84 -0.74 2.93; H17 -2.85 -0.42 2.67; C18 -0.96 -0.11 3.84; H19 -1.17 0.80 4.40; Si(s) 0.77 -1.04 -0.59; Si(s) -1.89 0.17 -0.45; Si(s) -0.24 2.01 0.03; Ti(s) -1.35 -2.25 -0.05; Ti(s) 2.26 0.91 0.02"}}, "run_times": ["a search for a fragment's poses with the learned potential PET-MAD (91 atoms): 866 s on 16 vCPUs (AMD EPYC).", "a search for a step's saddles with the learned potential PET-MAD (91 atoms): 1,206 s on 16 vCPUs (AMD EPYC).", "rev-vdW-DF2 search for a saddle and its ends in our DFT code, with the learned potential PET-MAD choosing the steps (91 atoms): 267 s on 16 vCPUs (AMD EPYC).", "rev-vdW-DF2 relaxation of a slab in our DFT code (72 atoms): 31 s on 16 vCPUs (AMD EPYC).", "rev-vdW-DF2 single point on a slab in our DFT code, with a search for lower electronic states, 3 runs (72 to 91 atoms): 14 to 344 s each on 16 vCPUs (AMD EPYC).", "r²SCAN+rVV10 single point on a slab in our DFT code, with a search for lower electronic states, 2 runs (72 to 91 atoms): 104 to 170 s each on 16 vCPUs (AMD EPYC).", "optB88-vdW single point on a slab in our DFT code, with a search for lower electronic states, 2 runs (72 to 91 atoms): 31 to 67 s each on 16 vCPUs (AMD EPYC).", "RPBE single point on a slab in our DFT code, with a search for lower electronic states, 2 runs (72 to 91 atoms): 34 to 40 s each on 16 vCPUs (Intel Xeon).", "searches for saddles and their ends with a learned potential, and not DFT (91 atoms): 32 s on one shared H100.", "rev-vdW-DF2 force constants of an adsorbate by finite differences in our DFT code, 4 runs (91 atoms): 303 to 766 s each on 16 vCPUs (AMD EPYC, Intel Xeon)."]}